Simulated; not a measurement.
{"formula": "Sc2MgSiC", "space_group": "P4/mmm", "property": "band gap", "method": {"name": "HSE06, without phonons or spin–orbit coupling", "program": "dft", "known_error": "In our tests HSE06 closed several narrow gaps, of up to 0.3 eV, and an optical one of 0.75 eV. A zero can also be false where the real crystal has a lower symmetry."}, "structure": {"cell": {"a": 4.457, "c": 4.223}, "sites": [["Sc", "2e", 0, 0.5, 0.5], ["Mg", "1a", 0, 0, 0], ["Si", "1c", 0.5, 0.5, 0], ["C", "1b", 0, 0, 0.5]], "relaxed_in": "r²SCAN", "starting_structure": "a calculated one from the Alexandria database"}, "values": {"band_gap_eV": 0.0}, "ground_state": {"method": "r²SCAN", "program": "dft", "energy_above_hull_meV_per_atom": 23, "band_gap_eV": 0.0, "magnetic_order": "none"}, "run_times": {"this_property": ["HSE06 single point with band energies (5 atoms, 250 k-points, bands at 5 k-points): 13 s on 16 vCPUs (AMD EPYC)."]}}